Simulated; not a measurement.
{"material": "amorphous InTaO₄ on monolayer MoS₂", "family": "amorphous insulators on monolayer channels", "design": {"channel": "MoS2", "host": "In", "guest": "Ta", "share": 0.5, "nitrogen": 0}, "what": "band alignment of amorphous InTaO₄ and monolayer MoS₂, as the mean of 16 stacks", "method": "A stack is periodic, with one perfect trigonal prismatic sheet of 12 formula units between the two faces of a film of the insulator. The film was melted and quenched alone by the learned potential PET-MAD, with every mass set to 25 u, and four hydrogens on each face, which extra anions balance (two H₂O in an oxide). Restraints kept it within 21 Å, the anions apart, and each hydrogen on an anion near its face. That potential, with D3's dispersion, laid the sheet on the film and set the stack's height. Then r²SCAN+rVV10 relaxed its atoms for up to about eight steps at Γ, and r²SCAN at one other k-point lined up the sheet and the film's middle by the potentials at their atoms. The insulator's edges are medians over 6 cells of the glass alone, which PET-MAD quenched and r²SCAN relaxed. They are from PBE0 with 1/ε∞ of exact exchange, in one snapshot of PET-MAD's zero-point and 300 K vibrations. The sheet is cut from the 2H crystal, as r²SCAN+rVV10 relaxes that. Its edges are the free sheet's in HSE06, each moved as spin–orbit coupling moves r²SCAN's. The code is our DFT code, but for the crystal, the spin–orbit shifts and the glass's ε∞, which are VASP's. The optical permittivity is from r²SCAN in VASP.", "check_against_measurements": {"summary": "This method failed its check, against 20 barriers for holes by photoemission on MoS₂ and WS₂ of one or more layers. A change of insulator was 1.31 eV off (root mean square), where 0.5 was allowed and predicting no change gives 1.28. The values were 1.0 eV off, and the worst, one each of TiO₂ and ZnO, 2.5 eV. Three changes of channel on silica were 0.95 eV off, against 0.57. Six conduction edges by internal photoemission were from 0.4 eV too low to 1.4 eV too high. These figures are from before hydrogen was tethered to the anions in the melt. The channel's gap, which the barrier for electrons subtracts, is unchecked, as are the density, the permittivity and the bonds.", "properties": {}}, "caveats": ["The barriers rest on the dipoles of the film's faces, which the potential and the assumed amount of hydrogen set, and the standard errors leave that out. The potential feels no long-range field, and nothing keeps a film unpolarised. So a stack's barriers are for the film's middle, between faces whose own can differ by 2 eV. An insulator that is grown on a sheet may meet it quite differently, and its screening of the sheet's gap isn't included.", "A stack has a gap if r²SCAN gives it over 0.3 eV at its one k-point. The others are averaged in, and the mean is unsound if they are the majority.", "By our own rule, a cell is partly crystallised if its cations' strongest Bragg peak is over half a perfect crystal's. Glassy ones have 0.15 to 0.4 of it, and some lie between.", "The hybrid's gaps of these glasses can miss those of real films by about 2 eV either way. Silica's is 9.9 eV against a measured 8.9 (Afanas'ev and Stesmans, 2000).", "The quick quench leaves defects in some films, such as molecules of water, or silicon with under four anions."], "percent_of_stacks_with_a_gap": 100.0, "channel_gap_ev": 2.088, "values": {"electron_barrier_ev": 0.655, "hole_barrier_ev": 1.969, "insulator_gap_ev": 4.713, "density_g_cm3": 7.281, "optical_permittivity": 4.135}, "standard_errors_of_sampling": {"electron_barrier_ev": 0.097, "hole_barrier_ev": 0.067, "insulator_gap_ev": 0.073, "density_g_cm3": 0.125, "optical_permittivity": 0.057}, "standard_deviation_between_stacks_ev": 0.255, "with_the_glass_edges_from": {"r2scan": {"electron_barrier_ev": 0.17, "hole_barrier_ev": 0.999}, "hse06": {"electron_barrier_ev": 0.494, "hole_barrier_ev": 1.713}, "dielectric_dependent_pbe0_at_rest": {"electron_barrier_ev": 0.799, "hole_barrier_ev": 2.088}}, "partly_crystallised_but_counted_with_the_rest": {"stacks": "0 of 16", "cells_of_the_glass": "0 of 6"}, "estimate_for_four_sheets": {"how": "No such stack was calculated. Four free sheets' edges are placed by the potentials at their outermost sheet's atoms, in the monolayer's line-up. They are from a 6×6 k-mesh, which can widen the gap by about 0.1 eV.", "electron_barrier_ev": 0.663, "hole_barrier_ev": 2.509, "channel_gap_ev": 1.541}, "definitions": "The barrier for holes is the channel's valence edge less the insulator's, and that for electrons is the insulator's conduction edge less the channel's. By our own rule, the glass's valence edge passes over one filled level for every 20 anions, which in oxides usually puts it 0.2 to 0.7 eV under the highest, and with nitrogen can put it further. Its conduction edge passes over up to as many empty levels that are spread over fewer than ten atoms.", "run_times": ["r²SCAN and HSE06 on the channel in our DFT code, 2 runs (3 to 12 atoms): 8 to 30 s each on 16 vCPUs (AMD EPYC, Intel Xeon).", "melt, quench and vibrations of the glass with PET-MAD, 6 runs (108 atoms): 1,815 to 2,124 s each on 4 vCPUs (AMD EPYC).", "r²SCAN relaxation of the glass in our DFT code, 6 runs (108 atoms): 241 to 476 s each on 16 vCPUs (AMD EPYC).", "levels of the glass in our DFT code, once with HSE06 and twice with dielectric-dependent PBE0, 6 runs (108 atoms): 308 to 527 s each on 16 vCPUs (AMD EPYC, Intel Xeon).", "melt and quench of the film with PET-MAD, 16 runs (126 atoms): 1,960 to 2,379 s each on 4 vCPUs (AMD EPYC).", "relaxation of the sheet on the film with PET-MAD and D3, 16 runs (162 atoms): 306 to 633 s each on 4 vCPUs (AMD EPYC, Intel Xeon).", "r²SCAN+rVV10 relaxation of the stack in our DFT code, 16 runs (162 atoms): 56 to 187 s each on 16 vCPUs (AMD EPYC, Intel Xeon)."]}